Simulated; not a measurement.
{"material": "amorphous SiO₂/largely crystalline HfO₂ with an oxide layer of 75% Th and 25% Ge", "family": "dipole layers between amorphous silica and largely crystalline hafnia", "design": {"dopant": "Ge", "codopant": "Th", "share": 75}, "added_cations_1e14_per_cm2": {"Ge": 1.81, "Th": 5.44}, "method": "Learned potentials made this structure. NEP89 quenched the two films, and PET-MAD relaxed them, and then, with every mass set to 25 u, melted the middle of the stack at 5000 K, held it at 3200 K for 4.5 ps, cooled it to 1400 K in 9 ps and then to 100 K, and relaxed it. r²SCAN at 500 eV (PAW, Γ point, dipole correction) then relaxed it for up to 12 steps, towards 0.12 eV/Å. Atoms tagged 0 stayed where the potentials put them, and those tagged 2 moved as one body. The undoped stacks' and crystalline oxides' values were calculated beforehand in the DFT code, with the same PAW files. A threshold shift is the vacuum step of a blank, which is the same stack with a layer of HfO₂, less this stack's.", "check_against_measurements": "This method missed its check: for six elements, differences between mean shifts were 0.32 V off, where 0.25 was allowed and predicting no change gives 0.44. That supports a large change's direction, and not its size. The other quantities are unchecked. No measured shift was compared for Ge. No measured shift was compared for Th.", "limits": "There is no silicon channel, gate metal or fixed charge, and the layer was put at the interface by hand. The potentials have no explicit long-range electrostatics. PET-MAD's energies favour large dipoles more than r²SCAN's do, so it probably exaggerates differences between layers. The slab's free faces can set its gap. The melt's height is fixed by an assumed volume for each oxide, which the added thickness mostly repeats.", "note": "This is one small glass. Its step scatters from glass to glass by 0.6 to 1.2 V, depending on the layer, so only the mean of many is a prediction. A state's shares are as the DFT code divides it among the atoms, and another division would give other shares.", "zero_of_the_shifts": "The blank only adds HfO₂ to HfO₂, which should shift nothing, yet its vacuum step lies 0.26 ± 0.05 V from that of the stack with no layer, for an unknown cause. So the zero of these shifts is unsure by about that much, and those from the blank were mostly more negative than the measured ones.", "threshold_shift_of_all_cells_V": {"mean": -0.305, "standard_error": 0.062, "cells": 126, "mean_from_the_stack_with_no_layer": -0.036}, "r2SCAN": {"vacuum_step_hafnia_less_silica_eV": -1.617, "slab_gap_eV": 4.178, "highest_filled_state_shares": {"O": 0.95, "Si": 0.02, "Hf": 0.0, "Th": 0.03, "Ge": 0.0}, "lowest_empty_state_shares": {"O": 0.43, "Si": 0.0, "Hf": 0.55, "Th": 0.01, "Ge": 0.01}, "threshold_shift_V": -0.002, "largest_force_left_eV_per_angstrom": 0.058, "dopants": {"Ge": {"effective_coordination_number": 4.6, "oxygen_bond_angstrom": 1.815, "share_of_its_oxygens_on_Si": 0.1, "share_of_its_oxygens_on_Hf": 0.8}, "Th": {"effective_coordination_number": 6.02, "oxygen_bond_angstrom": 2.376, "share_of_its_oxygens_on_Si": 0.61, "share_of_its_oxygens_on_Hf": 0.46}}, "Si_O_Si_bridges": 39, "oxygens_on_one_Si": 18, "O_O_bonds": 0}, "structure_from_the_learned_potentials": {"cell_angstrom": [10.5, 10.5, 30.0], "elements": "O O O O O O Si Si O Si Si O Si Si O O O Si O O O O O Si O Si O O O O O O Si O O Si Si Si O Si O O O O Si O O O Si O O Si Si Si O Si O O O Si O Si O O O Si O O O Si O O O Hf O Hf O O Hf O O O O O Hf Hf O O O O O O Hf O Hf O O O O Hf O O O O O O Hf Hf Hf Hf O O Hf O O O Hf Hf O O O Hf O O O Hf Hf Hf O Hf O O O Hf Hf O O Hf O O O O O Hf O O O Th O O Th Ge O O O Th O O Ge O O Th Th O O O Th O", "tags": "010010110101110000001111100001100101110110010101000011100010001111111111211221122212122212112112111122211112121122222122212122222121121112112111111111111111111111111111", "positions_angstrom": [[6.141, 8.973, 7.67], [0.253, 3.647, 13.092], [9.391, 1.949, 9.43], [10.166, 5.298, 6.624], [1.053, 7.79, 10.209], [6.963, 2.756, 8.783], [8.276, 3.178, 9.635], [10.149, 9.739, 12.669], [1.742, 6.793, 5.852], [4.442, 8.787, 10.838], [8.683, 5.002, 7.23], [9.205, 0.107, 11.586], [9.888, 9.644, 15.671], [2.542, 9.193, 13.189], [5.403, 3.307, 6.825], [3.148, 7.397, 8.029], [1.824, 9.548, 8.353], [3.17, 6.574, 6.624], [3.683, 3.306, 8.803], [4.172, 9.455, 9.42], [7.586, 7.783, 12.745], [3.29, 8.706, 17.304], [5.995, 4.715, 13.517], [3.657, 3.298, 10.458], [4.298, 7.172, 10.643], [0.199, 6.823, 6.375], [8.494, 9.266, 6.946], [4.538, 7.1, 5.896], [6.724, 8.22, 5.375], [4.494, 2.132, 11.203], [2.506, 4.656, 13.364], [7.877, 6.436, 7.009], [0.592, 8.653, 8.94], [2.116, 3.416, 10.998], [10.077, 9.801, 9.424], [9.061, 0.404, 9.942], [0.102, 7.065, 11.286], [7.896, 6.54, 11.723], [7.638, 0.006, 9.184], [7.579, 4.61, 13.874], [7.691, 2.97, 14.216], [3.407, 5.007, 6.876], [8.854, 4.558, 8.804], [0.835, 5.698, 11.65], [5.357, 8.448, 6.313], [8.376, 5.283, 12.62], [4.016, 9.436, 6.655], [5.002, 0.05, 18.869], [8.147, 7.855, 6.164], [7.968, 3.675, 6.545], [6.979, 1.038, 6.837], [7.304, 10.127, 7.658], [3.548, 2.39, 15.563], [5.174, 5.865, 10.246], [3.477, 9.474, 11.897], [4.506, 4.257, 7.792], [0.11, 7.644, 7.776], [5.345, 5.358, 8.705], [9.11, 6.82, 10.687], [3.329, 9.028, 8.104], [9.567, 7.525, 5.396], [6.842, 2.643, 7.173], [7.668, 2.996, 11.151], [9.526, 10.029, 14.13], [1.221, 10.09, 12.758], [6.398, 8.888, 12.969], [4.397, 4.669, 11.011], [2.594, 7.585, 13.404], [6.637, 6.137, 10.819], [1.425, 4.281, 12.18], [10.253, 8.114, 12.473], [4.584, 1.625, 14.565], [10.368, 3.845, 24.623], [3.093, 9.718, 19.091], [3.459, 0.113, 20.941], [10.366, 0.036, 23.098], [5.116, 9.418, 22.81], [6.902, 5.702, 21.022], [5.135, 6.846, 20.449], [5.116, 6.696, 22.611], [5.117, 4.166, 22.801], [6.864, 3.846, 24.62], [3.299, 5.571, 20.925], [8.616, 9.421, 22.805], [5.07, 1.334, 20.538], [6.866, 5.284, 23.091], [10.368, 6.652, 24.563], [10.364, 1.402, 24.575], [6.634, 2.787, 20.478], [1.615, 9.416, 22.806], [0.15, 5.479, 20.805], [1.511, 5.965, 18.782], [1.615, 7.944, 24.195], [3.861, 2.764, 20.07], [2.666, 4.147, 19.568], [8.617, 4.171, 22.809], [10.229, 3.24, 16.654], [3.476, 8.002, 20.133], [10.088, 0.401, 20.846], [6.983, 9.944, 18.586], [5.124, 1.445, 22.614], [8.616, 6.698, 22.608], [3.363, 9.092, 24.625], [6.944, 0.282, 20.837], [10.35, 8.24, 20.953], [1.227, 8.464, 18.998], [7.124, 4.392, 19.39], [1.616, 2.697, 24.2], [8.427, 7.473, 20.643], [5.115, 7.945, 24.198], [4.27, 3.854, 15.661], [8.608, 6.282, 19.107], [10.368, 5.282, 23.092], [3.367, 6.649, 24.567], [1.62, 6.693, 22.609], [10.364, 9.093, 24.622], [3.366, 0.03, 23.097], [1.61, 7.398, 17.059], [6.865, 6.652, 24.566], [6.866, 9.094, 24.624], [8.617, 1.45, 22.614], [1.126, 1.764, 17.194], [1.618, 4.164, 22.805], [1.265, 0.316, 18.721], [3.367, 3.843, 24.622], [3.367, 5.282, 23.092], [8.615, 7.948, 24.193], [5.118, 2.698, 24.196], [3.369, 1.401, 24.566], [8.476, 1.742, 20.536], [1.612, 1.444, 22.617], [6.597, 8.225, 20.194], [5.417, 8.174, 14.09], [6.866, 0.036, 23.099], [10.156, 4.816, 18.663], [8.263, 1.173, 18.617], [3.469, 4.619, 17.927], [8.616, 2.698, 24.2], [8.667, 8.728, 16.177], [8.274, 4.433, 17.671], [6.87, 1.403, 24.574], [10.338, 6.126, 16.917], [5.636, 5.744, 18.82], [1.505, 7.005, 20.548], [10.056, 0.625, 16.42], [1.922, 2.726, 15.425], [1.074, 3.193, 18.748], [6.161, 2.048, 12.619], [0.723, 8.774, 15.967], [5.919, 9.091, 11.413], [7.82, 6.813, 16.79], [10.475, 9.658, 19.644], [8.379, 5.29, 15.119], [6.672, 0.532, 16.732], [6.082, 3.374, 17.737], [7.988, 2.325, 16.571], [3.118, 9.855, 14.54], [9.025, 3.574, 19.923], [5.002, 4.656, 17.144], [8.863, 9.059, 19.1], [5.597, 5.986, 16.145], [4.093, 6.042, 14.152], [0.553, 4.647, 15.03], [3.254, 1.361, 16.862], [2.313, 6.087, 15.743], [6.559, 10.417, 13.523], [4.853, 9.905, 15.786], [6.325, 8.503, 17.391]]}, "structure_after_r2SCAN": {"cell_angstrom": [10.5, 10.5, 30.0], "elements": "O O O O O O Si Si O Si Si O Si Si O O O Si O O O O O Si O Si O O O O O O Si O O Si Si Si O Si O O O O Si O O O Si O O Si Si Si O Si O O O Si O Si O O O Si O O O Si O O O Hf O Hf O O Hf O O O O O Hf Hf O O O O O O Hf O Hf O O O O Hf O O O O O O Hf Hf Hf Hf O O Hf O O O Hf Hf O O O Hf O O O Hf Hf Hf O Hf O O O Hf Hf O O Hf O O O O O Hf O O O Th O O Th Ge O O O Th O O Ge O O Th Th O O O Th O", "tags": "010010110101110000001111100001100101110110010101000011100010001111111111211221122212122212112112111122211112121122222122212122222121121112112111111111111111111111111111", "positions_angstrom": [[6.141, 8.973, 7.67], [0.321, 3.756, 13.138], [9.391, 1.949, 9.43], [10.166, 5.298, 6.624], [1.117, 7.851, 10.226], [6.963, 2.756, 8.783], [8.286, 3.187, 9.62], [10.2, 9.862, 12.625], [1.742, 6.793, 5.852], [4.496, 8.822, 10.83], [8.683, 5.002, 7.23], [9.2, 0.153, 11.557], [9.959, 9.992, 15.634], [2.582, 9.35, 13.101], [5.403, 3.307, 6.825], [3.148, 7.397, 8.029], [1.824, 9.548, 8.353], [3.17, 6.574, 6.624], [3.683, 3.306, 8.803], [4.172, 9.455, 9.42], [7.634, 7.883, 12.706], [3.371, 9.046, 17.217], [6.04, 4.989, 13.42], [3.66, 3.335, 10.45], [4.334, 7.193, 10.704], [0.199, 6.823, 6.375], [8.494, 9.266, 6.946], [4.538, 7.1, 5.896], [6.724, 8.22, 5.375], [4.463, 2.147, 11.183], [2.583, 4.827, 13.302], [7.877, 6.436, 7.009], [0.592, 8.653, 8.94], [2.125, 3.524, 10.985], [10.077, 9.801, 9.424], [9.064, 0.408, 9.924], [0.14, 7.185, 11.312], [7.941, 6.67, 11.63], [7.638, 0.006, 9.184], [7.614, 4.822, 13.772], [7.688, 3.203, 14.162], [3.407, 5.007, 6.876], [8.854, 4.558, 8.804], [0.803, 5.792, 11.701], [5.357, 8.448, 6.313], [8.445, 5.397, 12.496], [4.016, 9.436, 6.655], [5.094, 0.445, 18.763], [8.147, 7.855, 6.164], [7.968, 3.675, 6.545], [6.979, 1.038, 6.837], [7.304, 10.127, 7.658], [3.59, 2.667, 15.546], [5.212, 5.895, 10.239], [3.61, 9.614, 11.882], [4.506, 4.257, 7.792], [0.11, 7.644, 7.776], [5.345, 5.358, 8.705], [9.167, 7.007, 10.632], [3.329, 9.028, 8.104], [9.567, 7.525, 5.396], [6.842, 2.643, 7.173], [7.686, 3.084, 11.132], [9.631, 10.278, 14.069], [1.273, 10.212, 12.589], [6.456, 9.01, 12.888], [4.475, 4.671, 11.001], [2.581, 7.742, 13.27], [6.696, 6.236, 10.723], [1.463, 4.383, 12.187], [10.287, 8.219, 12.519], [4.56, 1.864, 14.506], [10.43, 4.335, 24.497], [3.165, 10.148, 18.958], [3.519, 0.578, 20.803], [10.429, 0.526, 22.972], [5.179, 9.907, 22.684], [6.969, 6.16, 20.903], [5.2, 7.29, 20.311], [5.178, 7.185, 22.485], [5.18, 4.656, 22.675], [6.927, 4.336, 24.495], [3.36, 6.019, 20.806], [8.679, 9.911, 22.679], [5.151, 1.759, 20.403], [6.929, 5.774, 22.965], [10.431, 7.142, 24.437], [10.427, 1.892, 24.449], [6.718, 3.223, 20.426], [1.678, 9.906, 22.68], [0.182, 5.939, 20.724], [1.539, 6.356, 18.678], [1.678, 8.433, 24.069], [3.984, 3.235, 19.953], [2.714, 4.556, 19.493], [8.68, 4.66, 22.683], [10.254, 3.636, 16.634], [3.546, 8.446, 20.022], [10.154, 0.842, 20.738], [7.043, 10.306, 18.42], [5.187, 1.934, 22.488], [8.679, 7.188, 22.482], [3.426, 9.582, 24.499], [7.005, 0.72, 20.75], [10.43, 8.687, 20.859], [1.298, 8.868, 18.883], [7.183, 4.808, 19.319], [1.679, 3.186, 24.074], [8.511, 7.904, 20.5], [5.178, 8.435, 24.072], [4.375, 4.093, 15.648], [8.693, 6.708, 18.973], [10.431, 5.772, 22.966], [3.43, 7.139, 24.441], [1.683, 7.183, 22.483], [10.427, 9.583, 24.496], [3.429, 0.52, 22.971], [1.693, 7.743, 16.968], [6.928, 7.142, 24.44], [6.929, 9.584, 24.498], [8.68, 1.94, 22.488], [1.161, 2.147, 17.143], [1.681, 4.653, 22.679], [1.312, 0.716, 18.651], [3.43, 4.333, 24.496], [3.43, 5.772, 22.966], [8.678, 8.438, 24.067], [5.18, 3.188, 24.07], [3.432, 1.891, 24.44], [8.532, 2.15, 20.414], [1.675, 1.933, 22.491], [6.665, 8.649, 20.04], [5.467, 8.34, 14.024], [6.929, 0.526, 22.973], [10.2, 5.195, 18.518], [8.296, 1.566, 18.499], [3.503, 5.045, 17.846], [8.679, 3.188, 24.074], [8.725, 9.118, 16.179], [8.277, 4.859, 17.557], [6.933, 1.893, 24.448], [10.381, 6.492, 16.77], [5.697, 6.149, 18.705], [1.57, 7.431, 20.425], [10.126, 0.991, 16.333], [1.986, 3.083, 15.429], [1.143, 3.587, 18.679], [6.151, 2.203, 12.585], [0.793, 9.12, 15.904], [6.0, 9.126, 11.324], [7.846, 7.137, 16.655], [10.554, 10.076, 19.556], [8.402, 5.556, 14.992], [6.716, 0.882, 16.589], [6.12, 3.716, 17.741], [8.008, 2.698, 16.51], [3.144, 10.006, 14.46], [9.085, 3.977, 19.782], [5.055, 4.985, 17.103], [8.929, 9.497, 19.029], [5.662, 6.265, 16.05], [4.131, 6.265, 14.073], [0.577, 4.993, 14.96], [3.28, 1.642, 16.836], [2.366, 6.413, 15.653], [6.583, 10.547, 13.425], [4.916, 10.14, 15.675], [6.359, 8.84, 17.258]]}, "run_times": ["melt and quench of 2 cells with the learned potential PET-MAD, 64 runs (168 atoms): 3,576 to 6,918 s each on 4 vCPUs (AMD EPYC, Intel Xeon).", "r²SCAN relaxation, 127 runs (168 atoms): 183 to 1,219 s each on 16 vCPUs (AMD EPYC, Intel Xeon).", "HSE06 single point, 4 runs (168 atoms): 518 to 1,259 s each on 16 vCPUs (AMD EPYC, Intel Xeon)."]}